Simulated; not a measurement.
{"material": "amorphous Hf₀.₆Mg₀.₄O₁.₆ on Si", "family": "amorphous insulators on silicon, germanium and other cubic channels", "design": {"channel": "Si", "host": "Hf", "guest": "Mg", "share": 0.4, "nitrogen": 0}, "what": "one periodic stack of amorphous Hf₀.₆Mg₀.₄O₁.₆ and Si(001), with two interfaces", "formula": "Hf27Mg18O88Si88", "method": "A stack is periodic, with two abrupt interfaces on Si(001), and has no native oxide, interlayer, hydrogen or fixed charge. The insulator has just enough extra anions to take the electrons of the faces' cut bonds. The insulator was melted and quenched between the faces by the learned potential PET-MAD, with every mass set to 25 u, under restraints that keep the channel whole, its back bonds free of anions, the anions apart and the film unpolarised. Then r²SCAN relaxed it for up to about eight steps at one k-point, with the channel's inner planes held, and lined up the two sides by the potentials at their atoms. The insulator's edges are medians over 6 cells of the glass alone, which PET-MAD quenched and r²SCAN relaxed. They are from PBE0 with 1/ε∞ of exact exchange, in one snapshot of PET-MAD's zero-point and 300 K vibrations. The channel's edges are HSE06's at r²SCAN's lattice, with the valence edge raised as spin–orbit coupling raises r²SCAN's. The code is our DFT code, but for the channel's lattice and spin–orbit shift and the glass's ε∞, which are VASP's.", "check_against_measurements": {"summary": "This method failed its check, against internal photoemission from one group on 12 channels and photoemission from seven groups on silicon. Between channels, a change in the insulator's conduction edge over the channel's valence edge was 0.68 eV off (root mean square), where 0.5 was allowed and predicting no change gives 0.70. A change of insulator was 0.69 eV off for electrons, against 0.64, and 0.87 for holes, against 0.92. Without silica, both were about twice as far off as predicting no change. Against internal photoemission, the conduction edges of insulators other than silica lay 0.5 eV too low on silicon, on average, and 0.5 eV too high on germanium. Barriers for holes were 0.7 eV too high on average, and Al₂O₃'s and HfO₂'s on silicon 0.9 to 2.3 eV too high. Nine of the alloy channels weren't compared, SiGe among them. The channel's gap, which the barrier for electrons subtracts, is unchecked, as are the density, the permittivity and the bonds.", "properties": {}}, "caveats": ["The potential feels no long-range field, and it sets where the ions near the interface end up, and so the interface's dipole. Melting eight pairs again in r²SCAN moved their mean barriers by up to 0.7 eV, and the standard errors leave that out.", "A stack has a gap if r²SCAN gives it over 0.3 eV at its one k-point. The others are averaged in, and the mean is unsound if they are the majority.", "By our own rule, a cell is partly crystallised if its cations' strongest Bragg peak is over half a perfect crystal's. Glassy ones have 0.15 to 0.4 of it, and some lie between.", "The hybrid's gaps of these glasses can miss those of real films by about 2 eV either way. Silica's is 9.9 eV against a measured 8.9 (Afanas'ev and Stesmans, 2000)."], "against_photoemission": "This very pair wasn't compared. In the check's HfO₂ on Si, the insulator's conduction edge over the channel's valence edge is 0.65 eV below the median of 3 series of measurements (whose values span 0.1 eV), and the barrier for holes is 1.12 eV above the median of 6 series of measurements (whose values span 0.6 eV). In the check's Hf₀.₇Si₀.₃O₂ on Si, the insulator's conduction edge over the channel's valence edge is 0.37 eV below the median of 2 series of measurements (whose values span 0.5 eV), and the barrier for holes is 1.20 eV above the median of 2 series of measurements (whose values span 0.6 eV). In the check's Hf₀.₉Si₀.₁O₂ on Si, the insulator's conduction edge over the channel's valence edge is 0.25 eV below one group's measured value, and the barrier for holes is 0.63 eV above one group's measured value. This design may miss by another amount.", "this_stack": {"electron_barrier_ev": 1.538, "hole_barrier_ev": 3.584, "r2scan_gap_at_one_k_point_ev": 1.173}, "mean_of_all_stacks": {"electron_barrier_ev": 1.627, "hole_barrier_ev": 3.495, "percent_with_a_gap": 100.0}, "partly_crystallised": false, "strongest_bragg_peak_of_the_cations": 0.395, "mean_atom_of_the_channel_faces": {"bonds_to_insulator_anions": 2.062, "bonds_to_insulator_cations": 0.125, "bonds_along_the_face": 0.0, "share_with_under_four_bonds": 0.0}, "largest_force_left_ev_angstrom": 0.025, "quench_ps": 14.1, "structure_from_learned_potential": {"lattice_angstrom": [[10.88, 0.0, 0.0], [0.0, 10.88, 0.0], [0.0, 0.0, 29.57]], "sites_fractional": [["Si", 0.9996, 0.9858, 0.4693], ["Si", 0.2815, 0.2763, 0.4577], ["Si", 0.0161, 0.5079, 0.4552], ["Si", 0.2241, 0.714, 0.459], ["Si", 0.5045, 0.0174, 0.4609], ["Si", 0.7208, 0.2219, 0.4597], ["Si", 0.5025, 0.4984, 0.4632], ["Si", 0.7259, 0.7183, 0.458], ["Si", 0.1267, 0.3671, 0.4126], ["Si", 0.371, 0.1229, 0.4128], ["Si", 0.1126, 0.8621, 0.417], ["Si", 0.3746, 0.6168, 0.4148], ["Si", 0.6217, 0.3715, 0.415], ["Si", 0.8735, 0.1118, 0.4192], ["Si", 0.6217, 0.8741, 0.4168], ["Si", 0.8729, 0.6198, 0.4125], ["Si", 0.9937, 0.2421, 0.37], ["Si", 0.2423, 0.9923, 0.3703], ["Si", 0.996, 0.7459, 0.3672], ["Si", 0.2487, 0.4979, 0.3674], ["Si", 0.4984, 0.2483, 0.3676], ["Si", 0.7482, 0.9972, 0.3696], ["Si", 0.4962, 0.7499, 0.3695], ["Si", 0.7474, 0.4934, 0.368], ["Si", 0.125, 0.125, 0.3219], ["Si", 0.375, 0.375, 0.3219], ["Si", 0.125, 0.625, 0.3219], ["Si", 0.375, 0.875, 0.3219], ["Si", 0.625, 0.125, 0.3219], ["Si", 0.875, 0.375, 0.3219], ["Si", 0.625, 0.625, 0.3219], ["Si", 0.875, 0.875, 0.3219], ["Si", 0.0, 0.0, 0.2759], ["Si", 0.25, 0.25, 0.2759], ["Si", 0.0, 0.5, 0.2759], ["Si", 0.25, 0.75, 0.2759], ["Si", 0.5, 0.0, 0.2759], ["Si", 0.75, 0.25, 0.2759], ["Si", 0.5, 0.5, 0.2759], ["Si", 0.75, 0.75, 0.2759], ["Si", 0.125, 0.375, 0.23], ["Si", 0.375, 0.125, 0.23], ["Si", 0.125, 0.875, 0.23], ["Si", 0.375, 0.625, 0.23], ["Si", 0.625, 0.375, 0.23], ["Si", 0.875, 0.125, 0.23], ["Si", 0.625, 0.875, 0.23], ["Si", 0.875, 0.625, 0.23], ["Si", 0.0, 0.25, 0.184], ["Si", 0.25, 0.0, 0.184], ["Si", 0.0, 0.75, 0.184], ["Si", 0.25, 0.5, 0.184], ["Si", 0.5, 0.25, 0.184], ["Si", 0.75, 0.0, 0.184], ["Si", 0.5, 0.75, 0.184], ["Si", 0.75, 0.5, 0.184], ["Si", 0.125, 0.125, 0.138], ["Si", 0.375, 0.375, 0.138], ["Si", 0.125, 0.625, 0.138], ["Si", 0.375, 0.875, 0.138], ["Si", 0.625, 0.125, 0.138], ["Si", 0.875, 0.375, 0.138], ["Si", 0.625, 0.625, 0.138], ["Si", 0.875, 0.875, 0.138], ["Si", 0.005, 0.9966, 0.0909], ["Si", 0.2534, 0.2486, 0.0945], ["Si", 0.0006, 0.5006, 0.0906], ["Si", 0.2531, 0.7505, 0.0882], ["Si", 0.5025, 0.9978, 0.0916], ["Si", 0.75, 0.2512, 0.0902], ["Si", 0.4999, 0.5039, 0.0904], ["Si", 0.7555, 0.7467, 0.091], ["Si", 0.1408, 0.3811, 0.0493], ["Si", 0.3715, 0.1217, 0.0479], ["Si", 0.1348, 0.8809, 0.0402], ["Si", 0.3857, 0.6334, 0.0401], ["Si", 0.6267, 0.3804, 0.0434], ["Si", 0.8819, 0.1269, 0.0462], ["Si", 0.6382, 0.8821, 0.0462], ["Si", 0.8792, 0.6227, 0.0412], ["Si", 0.0293, 0.2418, 0.0073], ["Si", 0.2341, 0.0387, 0.9924], ["Si", 0.9891, 0.7703, 0.9972], ["Si", 0.2803, 0.4787, 0.9984], ["Si", 0.4778, 0.2635, 0.0052], ["Si", 0.7846, 0.9836, 0.9981], ["Si", 0.5348, 0.7536, 0.9962], ["Si", 0.7247, 0.5274, 0.9944], ["O", 0.1221, 0.6053, 0.4792], ["O", 0.6091, 0.0757, 0.7667], ["Mg", 0.6314, 0.1636, 0.5458], ["Hf", 0.5146, 0.7597, 0.7329], ["O", 0.203, 0.8588, 0.7701], ["O", 0.5834, 0.582, 0.7212], ["O", 0.5874, 0.3461, 0.7578], ["O", 0.2597, 0.508, 0.5707], ["Mg", 0.5508, 0.0213, 0.9388], ["O", 0.8381, 0.1189, 0.8097], ["O", 0.955, 0.9529, 0.8949], ["O", 0.3992, 0.9002, 0.7204], ["Hf", 0.4498, 0.2992, 0.9032], ["O", 0.1478, 0.6439, 0.8423], ["Mg", 0.8639, 0.8084, 0.5563], ["O", 0.9388, 0.9376, 0.5159], ["O", 0.7361, 0.4935, 0.6072], ["O", 0.3519, 0.1376, 0.7768], ["O", 0.5079, 0.5205, 0.6306], ["O", 0.4769, 0.4784, 0.9122], ["O", 0.0287, 0.3997, 0.686], ["O", 0.6008, 0.3242, 0.8634], ["O", 0.2767, 0.7595, 0.5073], ["O", 0.055, 0.4537, 0.8745], ["O", 0.0782, 0.1019, 0.7408], ["Mg", 0.1235, 0.2971, 0.6368], ["O", 0.6114, 0.0485, 0.8737], ["Hf", 0.3615, 0.86, 0.5523], ["O", 0.1211, 0.1384, 0.9845], ["O", 0.1218, 0.0691, 0.4801], ["O", 0.9068, 0.876, 0.7326], ["Hf", 0.1735, 0.4631, 0.7211], ["O", 0.7586, 0.4745, 0.9426], ["O", 0.6282, 0.6391, 0.9815], ["O", 0.1623, 0.9262, 0.6797], ["O", 0.6638, 0.8128, 0.7651], ["O", 0.9894, 0.1661, 0.648], ["O", 0.8803, 0.8717, 0.9884], ["Hf", 0.0886, 0.5485, 0.5523], ["Hf", 0.6403, 0.5068, 0.8827], ["O", 0.6498, 0.6941, 0.878], ["Hf", 0.249, 0.0175, 0.7351], ["O", 0.6123, 0.6209, 0.4637], ["O", 0.9496, 0.9386, 0.6235], ["Hf", 0.7478, 0.7166, 0.8209], ["O", 0.2553, 0.4104, 0.658], ["Mg", 0.9982, 0.214, 0.7893], ["O", 0.1871, 0.885, 0.8664], ["Mg", 0.385, 0.3761, 0.5399], ["O", 0.4398, 0.8837, 0.8341], ["Hf", 0.1015, 0.8229, 0.6207], ["Mg", 0.7587, 0.2929, 0.829], ["O", 0.7551, 0.2669, 0.5107], ["Hf", 0.6651, 0.6297, 0.6461], ["O", 0.9196, 0.6931, 0.8469], ["Hf", 0.1565, 0.1178, 0.5441], ["O", 0.8495, 0.2285, 0.8864], ["O", 0.4355, 0.9798, 0.508], ["Mg", 0.614, 0.8845, 0.6021], ["Hf", 0.3323, 0.5624, 0.6338], ["O", 0.5097, 0.4981, 0.5198], ["O", 0.5125, 0.7691, 0.5643], ["Mg", 0.6106, 0.6427, 0.5355], ["O", 0.333, 0.3808, 0.7472], ["Hf", 0.4957, 0.0513, 0.8208], ["Mg", 0.9248, 0.6926, 0.7177], ["Hf", 0.9784, 0.0198, 0.6923], ["O", 0.6092, 0.1211, 0.4784], ["Hf", 0.806, 0.045, 0.8787], ["O", 0.7536, 0.3483, 0.6918], ["O", 0.3853, 0.1562, 0.8605], ["Mg", 0.6089, 0.3545, 0.6218], ["Hf", 0.877, 0.1019, 0.5967], ["O", 0.8408, 0.6128, 0.7727], ["Hf", 0.7379, 0.4691, 0.7443], ["O", 0.7123, 0.0285, 0.5806], ["O", 0.5345, 0.2298, 0.6688], ["O", 0.7615, 0.7324, 0.5111], ["O", 0.2851, 0.7533, 0.6151], ["O", 0.2694, 0.3314, 0.8892], ["O", 0.9698, 0.3272, 0.9685], ["Hf", 0.2829, 0.7723, 0.8239], ["O", 0.0352, 0.7271, 0.9469], ["O", 0.9886, 0.1835, 0.5528], ["Mg", 0.4256, 0.2428, 0.7236], ["O", 0.1163, 0.3781, 0.7854], ["O", 0.0498, 0.7139, 0.6693], ["Hf", 0.9896, 0.5267, 0.8119], ["O", 0.5099, 0.8416, 0.9517], ["O", 0.0754, 0.6028, 0.7527], ["O", 0.7345, 0.0263, 0.9483], ["O", 0.3578, 0.6764, 0.8775], ["O", 0.2248, 0.5311, 0.9517], ["O", 0.3163, 0.1336, 0.6862], ["Mg", 0.4955, 0.7786, 0.8904], ["Hf", 0.7742, 0.9789, 0.7676], ["Mg", 0.3803, 0.8671, 0.656], ["O", 0.2954, 0.0249, 0.9432], ["O", 0.5188, 0.1972, 0.9563], ["O", 0.779, 0.8982, 0.832], ["O", 0.8094, 0.0841, 0.7105], ["Hf", 0.2533, 0.523, 0.8854], ["O", 0.0055, 0.4253, 0.5932], ["Hf", 0.403, 0.1556, 0.626], ["O", 0.4428, 0.9809, 0.6098], ["Mg", 0.1691, 0.7448, 0.7198], ["O", 0.0252, 0.7096, 0.5716], ["O", 0.1968, 0.9529, 0.5722], ["Mg", 0.6712, 0.201, 0.7141], ["Mg", 0.2134, 0.061, 0.8839], ["O", 0.3599, 0.451, 0.8291], ["O", 0.8131, 0.574, 0.6857], ["O", 0.386, 0.3811, 0.4678], ["O", 0.8685, 0.3716, 0.7814], ["Hf", 0.0347, 0.7947, 0.8851], ["O", 0.7401, 0.7528, 0.606], ["O", 0.374, 0.3608, 0.9838], ["Hf", 0.2607, 0.2788, 0.818], ["O", 0.2563, 0.2509, 0.5122], ["O", 0.8165, 0.4693, 0.8581], ["O", 0.2847, 0.617, 0.698], ["Hf", 0.9136, 0.3853, 0.9097], ["O", 0.7928, 0.2684, 0.6043], ["Mg", 0.8859, 0.3396, 0.5456], ["Hf", 0.4677, 0.4921, 0.7767], ["O", 0.5421, 0.7747, 0.6642], ["O", 0.627, 0.547, 0.8104], ["O", 0.4995, 0.2592, 0.5774], ["O", 0.241, 0.2035, 0.5984], ["O", 0.4029, 0.6721, 0.778], ["O", 0.9729, 0.4579, 0.5058], ["Hf", 0.8729, 0.4124, 0.6465], ["O", 0.1306, 0.1655, 0.8359]]}, "structure_after_r2scan": {"lattice_angstrom": [[10.88, 0.0, 0.0], [0.0, 10.88, 0.0], [0.0, 0.0, 29.57]], "sites_fractional": [["Si", 0.996, 0.9875, 0.4685], ["Si", 0.2778, 0.2783, 0.4577], ["Si", 0.0143, 0.5114, 0.4554], ["Si", 0.2228, 0.7172, 0.4589], ["Si", 0.5033, 0.0197, 0.4605], ["Si", 0.7184, 0.2249, 0.4597], ["Si", 0.4987, 0.4994, 0.4628], ["Si", 0.7224, 0.7186, 0.4584], ["Si", 0.1239, 0.3694, 0.413], ["Si", 0.3681, 0.1239, 0.4132], ["Si", 0.1113, 0.8643, 0.4172], ["Si", 0.3717, 0.6186, 0.4149], ["Si", 0.6197, 0.3729, 0.4151], ["Si", 0.8714, 0.1147, 0.4196], ["Si", 0.6206, 0.8754, 0.4173], ["Si", 0.8707, 0.6218, 0.413], ["Si", 0.9932, 0.2427, 0.3699], ["Si", 0.2419, 0.9927, 0.3699], ["Si", 0.9961, 0.7462, 0.3671], ["Si", 0.2479, 0.4983, 0.3673], ["Si", 0.4975, 0.248, 0.3676], ["Si", 0.7477, 0.9977, 0.3696], ["Si", 0.496, 0.7499, 0.3695], ["Si", 0.7469, 0.4934, 0.3679], ["Si", 0.125, 0.125, 0.3219], ["Si", 0.375, 0.375, 0.3219], ["Si", 0.125, 0.625, 0.3219], ["Si", 0.375, 0.875, 0.3219], ["Si", 0.625, 0.125, 0.3219], ["Si", 0.875, 0.375, 0.3219], ["Si", 0.625, 0.625, 0.3219], ["Si", 0.875, 0.875, 0.3219], ["Si", 0.0, 0.0, 0.2759], ["Si", 0.25, 0.25, 0.2759], ["Si", 0.0, 0.5, 0.2759], ["Si", 0.25, 0.75, 0.2759], ["Si", 0.5, 0.0, 0.2759], ["Si", 0.75, 0.25, 0.2759], ["Si", 0.5, 0.5, 0.2759], ["Si", 0.75, 0.75, 0.2759], ["Si", 0.125, 0.375, 0.23], ["Si", 0.375, 0.125, 0.23], ["Si", 0.125, 0.875, 0.23], ["Si", 0.375, 0.625, 0.23], ["Si", 0.625, 0.375, 0.23], ["Si", 0.875, 0.125, 0.23], ["Si", 0.625, 0.875, 0.23], ["Si", 0.875, 0.625, 0.23], ["Si", 0.0, 0.25, 0.184], ["Si", 0.25, 0.0, 0.184], ["Si", 0.0, 0.75, 0.184], ["Si", 0.25, 0.5, 0.184], ["Si", 0.5, 0.25, 0.184], ["Si", 0.75, 0.0, 0.184], ["Si", 0.5, 0.75, 0.184], ["Si", 0.75, 0.5, 0.184], ["Si", 0.125, 0.125, 0.138], ["Si", 0.375, 0.375, 0.138], ["Si", 0.125, 0.625, 0.138], ["Si", 0.375, 0.875, 0.138], ["Si", 0.625, 0.125, 0.138], ["Si", 0.875, 0.375, 0.138], ["Si", 0.625, 0.625, 0.138], ["Si", 0.875, 0.875, 0.138], ["Si", 0.0042, 0.9979, 0.0907], ["Si", 0.2519, 0.2501, 0.0947], ["Si", 0.9999, 0.5009, 0.091], ["Si", 0.2517, 0.7519, 0.0886], ["Si", 0.5013, 0.9993, 0.0922], ["Si", 0.7497, 0.252, 0.0903], ["Si", 0.4991, 0.505, 0.0907], ["Si", 0.7548, 0.7477, 0.0914], ["Si", 0.1385, 0.3816, 0.0492], ["Si", 0.3723, 0.1244, 0.0483], ["Si", 0.1348, 0.8831, 0.0399], ["Si", 0.3842, 0.6352, 0.0408], ["Si", 0.6267, 0.3827, 0.0436], ["Si", 0.8807, 0.1284, 0.0458], ["Si", 0.6366, 0.8842, 0.0473], ["Si", 0.8797, 0.6249, 0.0415], ["Si", 0.0302, 0.2407, 0.0069], ["Si", 0.2371, 0.0411, 0.9933], ["Si", 0.9865, 0.7747, 0.9978], ["Si", 0.2777, 0.4821, 0.9997], ["Si", 0.4759, 0.2689, 0.0058], ["Si", 0.7808, 0.9847, 0.9988], ["Si", 0.533, 0.756, 0.9979], ["Si", 0.7231, 0.5325, 0.9962], ["O", 0.1205, 0.6087, 0.4794], ["O", 0.6018, 0.0854, 0.7682], ["Mg", 0.6236, 0.1713, 0.5456], ["Hf", 0.5068, 0.769, 0.734], ["O", 0.1978, 0.8697, 0.7715], ["O", 0.5759, 0.5923, 0.7229], ["O", 0.5792, 0.3561, 0.7582], ["O", 0.2522, 0.5151, 0.5719], ["Mg", 0.5397, 0.027, 0.9408], ["O", 0.8323, 0.128, 0.8104], ["O", 0.9448, 0.9603, 0.8965], ["O", 0.392, 0.9098, 0.721], ["Hf", 0.4445, 0.311, 0.9049], ["O", 0.1397, 0.6556, 0.8432], ["Mg", 0.8592, 0.8106, 0.5557], ["O", 0.9327, 0.9355, 0.5141], ["O", 0.7289, 0.5045, 0.608], ["O", 0.3447, 0.1481, 0.7779], ["O", 0.5005, 0.5308, 0.6314], ["O", 0.4766, 0.4884, 0.9147], ["O", 0.0229, 0.4151, 0.6869], ["O", 0.5961, 0.3337, 0.8646], ["O", 0.2758, 0.7637, 0.5073], ["O", 0.0489, 0.4645, 0.8757], ["O", 0.0723, 0.1131, 0.7418], ["Mg", 0.1167, 0.3083, 0.6378], ["O", 0.6029, 0.0575, 0.8753], ["Hf", 0.3565, 0.8667, 0.5524], ["O", 0.1229, 0.1386, 0.9836], ["O", 0.1153, 0.0733, 0.4812], ["O", 0.9023, 0.8875, 0.7347], ["Hf", 0.1666, 0.4755, 0.7228], ["O", 0.758, 0.4806, 0.9442], ["O", 0.6277, 0.6439, 0.9822], ["O", 0.1549, 0.9372, 0.6808], ["O", 0.6558, 0.8233, 0.7659], ["O", 0.9775, 0.1823, 0.6508], ["O", 0.8766, 0.8739, 0.9879], ["Hf", 0.0827, 0.555, 0.5526], ["Hf", 0.6381, 0.5148, 0.8844], ["O", 0.6423, 0.7021, 0.8787], ["Hf", 0.2426, 0.0282, 0.7362], ["O", 0.6066, 0.6234, 0.4636], ["O", 0.9463, 0.9521, 0.6251], ["Hf", 0.7402, 0.7279, 0.822], ["O", 0.2516, 0.4181, 0.66], ["Mg", 0.9925, 0.2224, 0.7909], ["O", 0.1793, 0.8972, 0.8674], ["Mg", 0.3771, 0.3822, 0.5398], ["O", 0.4316, 0.8944, 0.8359], ["Hf", 0.095, 0.8328, 0.6216], ["Mg", 0.754, 0.3007, 0.8304], ["O", 0.7502, 0.2726, 0.5108], ["Hf", 0.66, 0.6405, 0.6468], ["O", 0.9112, 0.7044, 0.8482], ["Hf", 0.1479, 0.1237, 0.5446], ["O", 0.8443, 0.2361, 0.8872], ["O", 0.4346, 0.9837, 0.5082], ["Mg", 0.6081, 0.8933, 0.6027], ["Hf", 0.3254, 0.5708, 0.6349], ["O", 0.5031, 0.5018, 0.5197], ["O", 0.5072, 0.7754, 0.5653], ["Mg", 0.6007, 0.647, 0.5349], ["O", 0.3261, 0.3921, 0.7493], ["Hf", 0.4889, 0.0614, 0.8225], ["Mg", 0.9181, 0.7028, 0.7193], ["Hf", 0.972, 0.0305, 0.6936], ["O", 0.607, 0.1245, 0.4782], ["Hf", 0.7973, 0.0537, 0.8804], ["O", 0.7499, 0.3562, 0.6938], ["O", 0.3795, 0.1681, 0.8614], ["Mg", 0.602, 0.3641, 0.6216], ["Hf", 0.8667, 0.1137, 0.5996], ["O", 0.832, 0.6233, 0.774], ["Hf", 0.7305, 0.478, 0.7456], ["O", 0.7041, 0.0396, 0.582], ["O", 0.5276, 0.2405, 0.669], ["O", 0.7556, 0.7307, 0.5119], ["O", 0.279, 0.7617, 0.6165], ["O", 0.2631, 0.3421, 0.8908], ["O", 0.9709, 0.325, 0.9676], ["Hf", 0.2754, 0.7831, 0.8256], ["O", 0.0326, 0.7337, 0.947], ["O", 0.9792, 0.186, 0.5543], ["Mg", 0.4177, 0.2552, 0.7241], ["O", 0.1095, 0.3899, 0.787], ["O", 0.0423, 0.7256, 0.6705], ["Hf", 0.9816, 0.5378, 0.8136], ["O", 0.5045, 0.844, 0.9537], ["O", 0.0674, 0.6147, 0.754], ["O", 0.7269, 0.0291, 0.9496], ["O", 0.3482, 0.6857, 0.8793], ["O", 0.2204, 0.536, 0.9534], ["O", 0.3103, 0.1431, 0.6871], ["Mg", 0.4876, 0.7841, 0.8922], ["Hf", 0.767, 0.9892, 0.7685], ["Mg", 0.3754, 0.8762, 0.6566], ["O", 0.3021, 0.029, 0.9441], ["O", 0.5164, 0.2053, 0.9566], ["O", 0.7701, 0.909, 0.833], ["O", 0.7991, 0.0903, 0.71], ["Hf", 0.243, 0.5327, 0.887], ["O", 0.9989, 0.4329, 0.5938], ["Hf", 0.3953, 0.1649, 0.6266], ["O", 0.4359, 0.9907, 0.6104], ["Mg", 0.1615, 0.757, 0.721], ["O", 0.0214, 0.7155, 0.5729], ["O", 0.1918, 0.9594, 0.5725], ["Mg", 0.6632, 0.2104, 0.7149], ["Mg", 0.2106, 0.0714, 0.8861], ["O", 0.3554, 0.4608, 0.8316], ["O", 0.8062, 0.5836, 0.6869], ["O", 0.3834, 0.3817, 0.4681], ["O", 0.8616, 0.3813, 0.7826], ["Hf", 0.028, 0.805, 0.8861], ["O", 0.7373, 0.765, 0.608], ["O", 0.3712, 0.3653, 0.9842], ["Hf", 0.2544, 0.2894, 0.8196], ["O", 0.2489, 0.2554, 0.5124], ["O", 0.813, 0.4766, 0.8591], ["O", 0.2767, 0.6282, 0.6987], ["Hf", 0.9092, 0.3916, 0.9112], ["O", 0.7836, 0.2808, 0.6052], ["Mg", 0.8804, 0.3457, 0.546], ["Hf", 0.4611, 0.5028, 0.7786], ["O", 0.5367, 0.785, 0.6653], ["O", 0.6212, 0.554, 0.812], ["O", 0.4919, 0.2671, 0.5777], ["O", 0.2324, 0.2113, 0.5992], ["O", 0.3954, 0.6821, 0.7795], ["O", 0.9696, 0.4619, 0.506], ["Hf", 0.8662, 0.4221, 0.6478], ["O", 0.1251, 0.1764, 0.8378]]}, "definitions": "The barrier for holes is the channel's valence edge less the insulator's, and that for electrons is the insulator's conduction edge less the channel's. By our own rule, the glass's valence edge passes over one filled level for every 20 anions, which in oxides usually puts it 0.2 to 0.7 eV under the highest, and with nitrogen can put it further. Its conduction edge passes over up to as many empty levels that are spread over fewer than ten atoms.", "run_times": ["r²SCAN and HSE06 on the channel's crystal in our DFT code (8 atoms): 26 s on 16 vCPUs (Intel Xeon).", "melt, quench and vibrations of the glass with PET-MAD, 6 runs (104 atoms): 1,534 to 2,556 s each on 4 vCPUs (AMD EPYC).", "r²SCAN relaxation of the glass in our DFT code, 6 runs (104 atoms): 89 to 651 s each on 16 vCPUs (AMD EPYC, Intel Xeon).", "levels of the glass in our DFT code, once with HSE06 and twice with dielectric-dependent PBE0, 6 runs (104 atoms): 507 to 1,567 s each on 16 vCPUs (AMD EPYC, Intel Xeon).", "melt and quench of the insulator on the channel with PET-MAD, 10 runs (221 atoms): 489 to 1,217 s each on 16 vCPUs (AMD EPYC, Intel Xeon).", "r²SCAN relaxation of the stack in our DFT code, 10 runs (221 atoms): 156 to 453 s each on 16 vCPUs (AMD EPYC, Intel Xeon)."]}